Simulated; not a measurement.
{"step": "Ir(MeCp)(chd)* → Ir(MeCp)* + chd*", "abbreviations": {"MeCp": "methylcyclopentadienyl, C6H7", "chd": "1,3-cyclohexadiene, C6H8"}, "face": "Ir(111)", "about": "Part of a network of reactions for the thermal atomic layer deposition of Ir on itself. The slab was cut from the crystal at rev-vdW-DF2's lattice (a = 3.859 Å), and is 11.1 Å thick, with its lowest 67% of atoms held. In rev-vdW-DF2's tests of this slab with Cl, CO and an adatom, a finer k-mesh than the energies' moved an energy of adsorption by up to 0.02 eV (1.0%), a wider cell (where the site was the same) by 0.05 eV (2.3%), and more held layers by 0.06 eV (2.9%), where the percentages are of those energies' mean size.", "method": "Plane-wave PAW DFT in our DFT code. rev-vdW-DF2 made the structures and vibrations, from starts that learned potentials proposed, and r²SCAN+rVV10, optB88-vdW and RPBE are single points on those structures. optB88-vdW is close kin to rev-vdW-DF2, so their agreement shows little, and RPBE has no dispersion, so it binds large fragments too weakly. A star marks what is adsorbed. Each fragment is alone in its cell on a clean face, where a film that grows is crowded and rough. Energies are electronic, with no zero-point energy unless they say so. The slab is Ir150, with its lowest 100 atoms held, in a cell of 1.61 nm² by 32.5 Å, with a dipole correction. Its k-mesh is 2×2 shifted for structures and 3×3 shifted for energies, which are extrapolated from a Gaussian smearing of 0.2 eV. Each energy had a search for lower electronic states. rev-vdW-DF2's also tested for a magnet, and the other methods have spin only where it found one. Wavenumbers are with the slab held still, so by the reduced mass the stretch of a bond to one of its atoms is too low, by up to about half where that atom is much the lighter. Reactants and products are each at their lowest found, and apart, from runs that aren't among those timed here. For a metal complex that any cycle doses, a whole silane, H2, O2, O3 and N2O, that is only among the forms in which it lands from the gas. Free molecules and solids were relaxed in rev-vdW-DF2 too, in cells and meshes of their own, and each method has one cutoff for them and the slab. Atoms count as bonded within 1.22 times the sum of their covalent radii plus 0.1 Å, and hollows of different stacking aren't told apart.", "search": "The learned potential PET-MAD began 64 scans, and refined the lowest, which it also tried at 24 other places. Another learned potential climbed from 32 copies of the lowest tops. DFT tried 3 of the lowest paths, and a lower one may exist. Moves between sites and conformers are taken to be faster than the step. One calculator jumped between all these structures, which is the likely cause of any warning on its trajectory's energy.", "known_errors": ["Against 15 barriers of small molecules on Ru, Rh, Ir and NiAl, derived from measurements (three are those of functionals that match molecular beams, one of them RPBE), the mean absolute error was 0.41 eV (46% of the mean size) in rev-vdW-DF2, 0.50 (55%) in r²SCAN+rVV10, 0.35 (39%) in optB88-vdW and 0.16 (18%) in RPBE. On average rev-vdW-DF2 put the 7 from the gas 0.56 eV (77%) too low, the 5 splittings on the surface 0.29 eV (31%) too low and the 3 recombinations 0.28 eV (22%) too high. In rev-vdW-DF2, 29 differences between them of over 0.2 eV (0.87 on average) were 58% off, and 86% had the right sign. So rev-vdW-DF2 missed our pass mark (0.2 eV and 25%, with differences under 50% off and 85% right in sign). RPBE met it. Trends between faces are barely tested. No measured case had a halogen, a precursor or a large ligand, or was on Mo or a silicide.", "In all 26 whole reactions that were checked against tabulated enthalpies (of metal halides, carbonyls and RuO₄), all four methods put the way from the gaseous precursor to the film too far uphill, by a mean 1.6 to 1.9 eV a molecule (47% to 57% of the mean size). Their spread doesn't show this error, and how it's shared among the steps is unknown.", "A random 162 steps were searched again on PET-MAD alone, about three times as hard and from another seed. In rev-vdW-DF2 its top was over 0.1 eV lower (about 14% of a typical barrier) in 24, and that much higher in 11. Only 10 of the lower ones were converged saddles that lead to the products, and those were at most 0.5 eV lower.", "As a test of the program alone, VASP made r²SCAN+rVV10 single points on the same structures for 1099 steps of smaller fragments without spin. Its barriers differed from our DFT code's by a mean 0.004 eV (0.6% of their mean size), and by at most 0.03."], "outcome": "On the lowest proposed path DFT couldn't converge this step's saddle, so the barrier is only an estimate, which may be too high or too low. The top is no stationary point: DFT relaxed it with its reacting coordinates held where PET-MAD's path was highest, and with springs on any other bond within the adsorbate that was about to part. Its distances from the slab were held too, as a first relaxation slid away from that point or was otherwise unsound. ", "reaction_energy_eV": {"rev-vdW-DF2": -3.13, "r²SCAN+rVV10": -3.4, "optB88-vdW": -3.0, "RPBE": -2.4, "range": "1.00 eV, 34% of their mean size (0.40 eV without RPBE)", "signs": "agree"}, "in_rev-vdW-DF2": {"apart": {"Ir(MeCp)(chd)*": "C to 1 Ir", "Ir(MeCp)*": "Ir to 3 Ir", "chd*": "C to 1 Ir (×4)"}, "at_the_top": {"bonds_to_the_slab_Å": {"C17–Ir(s)": [2.08], "C19–Ir(s)": [2.15]}, "own_bonds_Å": {"Ir1–C6": 2.22, "C2–C6": 1.49, "Ir1–C7": 2.18, "C6–C7": 1.45, "Ir1–C9": 2.21, "C7–C9": 1.44, "Ir1–C11": 2.18, "C9–C11": 1.43, "Ir1–C13": 2.19, "C6–C13": 1.43, "C11–C13": 1.45, "Ir1–C15": 2.15, "Ir1–C17": 2.22, "C15–C17": 1.49, "Ir1–H18": 1.74, "C17–H18": 1.26, "C17–C19": 1.51, "C19–C21": 1.53, "C21–C24": 1.52, "C15–C27": 1.38, "C24–C27": 1.48}, "bader_charge_e": 0.39, "bader_charges_e": {"Ir1": 0.44, "C2": 0.04, "C6": -0.05, "C7": -0.09, "C9": -0.07, "C11": -0.1, "C13": -0.08, "C15": -0.15, "C17": -0.21, "C19": -0.08, "C21": 0.05, "C24": 0.03, "C27": -0.01}, "work_function_eV": {"clean": 5.75, "with_it": 3.98}, "d_band_centre_of_the_bonded_atoms_when_clean_eV": -2.13, "largest_move_of_a_slab_atom_Å": 0.17}}, "notes": ["Ir(MeCp)(chd)* is taken as it lands from the gas, with no full bond from its Ir to the slab. A form with one may be much lower, and may be the one in which it lands on another face.", "Whatever has over nine atoms other than H is in a wider cell than the rest. Each energy is taken against its own cell's clean slab.", "In RPBE the reactant lies above the free molecule at this structure, so that method's rates here mean little."], "run_times": ["a search for a fragment's poses with the learned potential PET-MAD (178 atoms): 1,003 s on 16 vCPUs (AMD EPYC).", "a search for a step's saddles with the learned potential PET-MAD (178 atoms): 8,020 s on 16 vCPUs (AMD EPYC).", "rev-vdW-DF2 search for a saddle and its ends in our DFT code, with the learned potential PET-MAD choosing the steps, 2 runs (178 atoms): 1,525 to 30,037 s each on 16 vCPUs (AMD EPYC).", "rev-vdW-DF2 relaxation of a slab in our DFT code (150 atoms): 177 s on 16 vCPUs (AMD EPYC).", "a run of our DFT code that needed more memory, 2 runs (150 to 178 atoms): 257 to 389 s each on 16 vCPUs (AMD EPYC).", "rev-vdW-DF2 single point on a slab in our DFT code, with a search for lower electronic states, 2 runs (150 to 178 atoms): 979 to 1,501 s each on 32 vCPUs (AMD EPYC).", "r²SCAN+rVV10 single point on a slab in our DFT code, with a search for lower electronic states, 2 runs (150 to 178 atoms): 796 to 1,182 s each on 16 vCPUs (AMD EPYC).", "optB88-vdW single point on a slab in our DFT code, with a search for lower electronic states, 2 runs (150 to 178 atoms): 234 to 409 s each on 16 vCPUs (AMD EPYC).", "RPBE single point on a slab in our DFT code, with a search for lower electronic states, 2 runs (150 to 178 atoms): 158 to 305 s each on 16 vCPUs (AMD EPYC).", "rev-vdW-DF2 single point on a slab in our DFT code, with a search for lower electronic states (150 atoms): 92 s on 16 vCPUs (AMD EPYC).", "searches for saddles and their ends with a learned potential, and not DFT (178 atoms): 42 s on one shared H100.", "rev-vdW-DF2 relaxation of a held top in our DFT code, with the learned potential PET-MAD choosing the steps (178 atoms): 422 s on 16 vCPUs (AMD EPYC).", "rev-vdW-DF2 force constants of an adsorbate by finite differences in our DFT code, 5 runs (178 atoms): 2,923 to 3,898 s each on 16 vCPUs (AMD EPYC)."]}